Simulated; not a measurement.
{"formula": "Rb2AgVS4", "space_group": "Fddd", "property": "relaxed structure and ground state", "method": {"name": "r²SCAN+D4", "program": "dft", "in_general": "The crystal is relaxed with density functional theory in a plane-wave PAW code, using r²SCAN+D4, with spin. That is r²SCAN, a meta-GGA functional, with the D4 correction for dispersion forces. DFT starts from a learned potential's guess (PET-MAD or PET-OMat) where that lies near the starting structure, and from the starting structure too where the guess goes far. A few collinear magnetic orders are tried wherever a moment survives, and the relaxation keeps the starting symmetry unless such an order lowers it. All this is at 0 K, for perfectly ordered crystals, without zero-point energy, spin–orbit coupling or a Hubbard U. D4 adds an attraction between pairs of atoms, whose strength goes by their elements, their numbers of neighbours and their estimated charges, and a term for triples. For many elements the pairs' strength can change abruptly with the number of neighbours, which put steps of up to 40 meV per atom in the energies of their measured crystals as we scaled the cells. Such steps turned up with Be, Na, Mg, K, Ca, Cr, Mn, Fe, Co, Ni, Rb, Sr, Tc, Ru, Pd, In, Sn, Cs, Ba, Eu, Re, Os, Tl and Pb, though seldom with some of them. Smaller ones, of up to about 7 meV per atom, also turned up with some of the other elements, most often Mo and W."}, "notes": ["The dispersion term of r²SCAN+D4 can change abruptly with an atom's number of neighbours. As we scaled measured crystals' cells, this put steps of up to 11 meV per atom in the energies of some with Rb. We didn't check this crystal or its elements' references for such a step. One could make its cell and energy wrong."], "structure": {"origin_choice": 2, "cell": {"a": 5.799, "b": 13.36, "c": 23.059}, "sites": [["Rb", "16g", 0.125, 0.125, 0.4443], ["Ag", "8a", 0.125, 0.125, 0.125], ["V", "8b", 0.125, 0.125, 0.625], ["S", "32h", 0.079, 0.2779, 0.9304]], "relaxed_in": "r²SCAN+D4", "starting_structure": "a measured one from the Crystallography Open Database", "before_relaxation": {"space_group": "Fddd", "origin_choice": 2, "cell": {"a": 5.82, "b": 13.359, "c": 23.184}, "sites": [["Rb", "16g", 0.125, 0.125, 0.4451], ["Ag", "8a", 0.125, 0.125, 0.125], ["V", "8b", 0.125, 0.125, 0.625], ["S", "32h", 0.0785, 0.2775, 0.9302]]}}, "values": {"volume_Å3_per_atom": 27.92, "density_g_per_cm3": 3.41, "formation_energy_eV_per_atom": -1.118, "band_gap_eV": 1.58, "least_direct_gap_eV": 1.7, "magnetic_order": "none"}, "measured": ["Measured at an unlisted temperature: a = 5.820 Å, b = 13.359 Å and c = 23.184 Å (Bensch and Dürichen, Chemische Berichte, 1996; COD 1509519). The relaxed volume is 0.9% smaller. In the measured cell, the relaxed fractional coordinates put every atom within 0.02 Å of its measured place."], "notes_on_the_results": {"notes": ["Relaxed Rb₂AgVS₄: space group Fddd, 16 atoms in the primitive cell, 27.92 Å³ per atom, 3.41 g/cm³", "Neighbours: Rb has 8 S at 3.35 to 3.78 Å. Ag has 4 S at 2.50 Å and 2 V at 2.90 Å [AgS₄ tetrahedron, angles 93 to 119°]. V has 4 S at 2.17 Å and 2 Ag at 2.90 Å [VS₄ tetrahedron, angles 107 to 114°]. S has 1 V at 2.17 Å, 1 Ag at 2.50 Å (V–S–Ag 76°) and 4 Rb at 3.35 to 3.78 Å. The shortest Rb–Ag distance is 3.98 Å and Rb–V 3.98 Å.", "Formation energy: −1.118 eV per atom, from bcc Rb (space group Im-3m), fcc Ag (space group Fm-3m), bcc V (space group Im-3m) and orthorhombic S₈ (space group Fddd).", "Magnetism: no moments survive from a start with parallel spins.", "Band gap (r²SCAN+D4): 1.58 eV, indirect, from a point near k = (0.5, 0, 0) to Γ. The least direct gap is 1.70 eV, at a point near k = (0.49, 0, 0). Here k is in the reciprocal axes of the conventional cell."]}, "run_times": {"this_calculation": ["r²SCAN+D4 single point, 2 runs (16 atoms): 23 s (20 k-points, spin-polarised) and 24 s (120 k-points) on 4 vCPUs (AMD EPYC).", "r²SCAN+D4 relaxation (16 atoms, 20 k-points, 6 steps): 21 s on 4 vCPUs (AMD EPYC).", "r²SCAN+D4 single point with band energies (16 atoms, 20 k-points, bands at 64 k-points): 9 s on 16 vCPUs (AMD EPYC).", "r²SCAN+D4 single point with band energies (16 atoms, 20 k-points, bands at 14 k-points): 21 s on 4 vCPUs (AMD EPYC).", "Together these used 8.3 vCPU-minutes."]}}